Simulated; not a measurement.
{"formula": "Ac2CuO4", "space_group": "I4/mmm", "property": "magnetic ground state among collinear orders", "method": {"name": "r²SCAN", "program": "dft", "known_error": "On insulators without a U in our tests, it told rightly whether a magnet has a net moment or is an antiferromagnet in 124 of 135, missed measured ordered moments by 0.4 μB on average, and gave an order to 9 of 22 that really have none."}, "notes": ["The moments are spins alone, and a site's is that within a sphere whose radius is about 0.4 of its atom's shortest bond.", "The values with spin–orbit coupling rest on a further run, with no atom moved and the spins started along c. All the others leave it out."], "caution": "Some of these results are doubtful; see the notes after them.", "values": {"magnetic_order": "antiferromagnetic", "kind_of_order_is_decided_in_this_method": true, "net_moment_μB_per_formula_unit": 0.0, "site_moments_μB": {"Cu": [0.47, -0.47]}, "with_spin_orbit": {"sizes_of_spin_moments_μB": {"Cu": 0.46}}, "without_it_on_the_same_k_points": {"sizes_of_spin_moments_μB": {"Cu": 0.47}}, "list_of_orders": [{"order": "the ground state's order (spins opposed in all of the Cu–Cu pairs at 4.09 Å and half at 7.22 Å)", "energy_meV_per_magnetic_atom": -57}, {"order": "spins opposed in none of the Cu–Cu pairs at 4.09 Å and all at 7.22 Å (0.2 μB on Cu)", "energy_meV_per_magnetic_atom": -13.6}, {"order": "no moments", "energy_meV_per_magnetic_atom": 0}]}, "structure": {"cell": {"a": 4.085, "c": 13.228}, "sites": [["Cu", "2a", 0, 0, 0], ["Ac", "4e", 0, 0, 0.3527], ["O", "4c", 0, 0.5, 0], ["O", "4d", 0, 0.5, 0.25]], "relaxed_in": "r²SCAN", "starting_structure": "a calculated one, made by putting other elements into a structure from the Materials Project or the Crystallography Open Database and relaxing it with the learned potential PET-OMat"}, "ground_state": {"method": "r²SCAN", "program": "dft", "energy_above_hull_meV_per_atom": 36}, "notes_on_the_results": {"notes": ["By their coarse meshes of k-points, the list's energies can be several meV off.", "The crystal lies 36 meV per atom above another structure of this formula, one from our own calculations in space group I4/mmm too but with its atoms arranged differently.", "Spins are opposed in all of the Cu–Cu pairs at 4.09 Å and in none at 5.78 Å. The spins form alternating (110) layers, 2.9 Å apart. The pairs that O bridges at over 140° are Cu–O–Cu at 4.09 Å (180°), all opposed.", "This is the lowest state found from six collinear starts. The list's distances and energies, per Cu, are from rougher runs with fewer k-points, on the structure relaxed from parallel spins. With the full k-points, and relaxed only where that promised a gain, this state lies 37 meV per Cu below the state without moments. Relaxing this order promised next to no gain, so its structure is the one to which the parallel start relaxed.", "Without a U, the gap in r²SCAN of a compound with moments on an open d shell can be several times too narrow."]}}